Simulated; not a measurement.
{"series": "Splitting the dimer of M(OMe)3, in the gas", "what_changes": "the central atom, M", "about": "These values are gathered from the members' own records, and the series may have further members that aren't given here. A pair of members is compared in the methods that have both. The methods disagree on it if two put it in opposite orders, each by more than any stated margin, and it's otherwise too close to tell if one is within that margin. Signs are counted likewise. A percentage is null where the mean size is within the margin. Agreement between methods doesn't show that they're right.", "quantities": [{"quantity": "the reaction's enthalpy at 298 K, in kJ/mol", "methods_and_checks": ["Single points, in Gaussian bases, on PBE0-D3(BJ) structures, with shared vibrational and spin–orbit terms. CCSD(T) is in a triple-zeta basis, with MP2's correction to quadruple zeta. A member may never have been made. The check that follows covers only the members that are marked as within it. On 20 measured enthalpies of splitting dimers (halides of Li, Na, K, Al, Ga, In, Sn and Fe, and Al2Me6), ωB97M-V is off by a mean of 5 kJ/mol (3.1%), and passes the marks that were set beforehand."], "members": [{"member": "Sc(OMe)3", "note": "The dimer is bridged by 2 OMe. ωB97M-V's reaction energy is 25 kJ/mol below CCSD(T)'s 287 (both electronic), so the main value is unsure.", "ωB97M-V": 255.2, "PBE0-D3(BJ)": 249.6, "r²SCAN-D4": 249.4, "ωB97M(2)": 264.5, "CCSD(T)": 280.7}, {"member": "Y(OMe)3", "note": "The dimer is bridged by 2 OMe.", "ωB97M-V": 251.3, "PBE0-D3(BJ)": 245.3, "r²SCAN-D4": 247.3, "ωB97M(2)": 255.8, "CCSD(T)": 264.8}, {"member": "La(OMe)3", "note": "The dimer is bridged by 2 OMe.", "ωB97M-V": 207.7, "PBE0-D3(BJ)": 196.6, "r²SCAN-D4": 193.3, "ωB97M(2)": 214.1, "CCSD(T)": 220.1}, {"member": "Lu(OMe)3", "note": "The dimer is bridged by 2 OMe.", "ωB97M-V": 280.5, "PBE0-D3(BJ)": 273.7, "r²SCAN-D4": 283.1, "ωB97M(2)": 287.2, "CCSD(T)": 289.7}, {"member": "B(OMe)3", "note": "The lowest dimer found is a loose pair, with no bonded bridge.", "ωB97M-V": 25.1, "PBE0-D3(BJ)": 21.8, "r²SCAN-D4": 23.3, "ωB97M(2)": 22.6, "CCSD(T)": 24.8}, {"member": "Al(OMe)3", "note": "The dimer is bridged by 2 OMe.", "ωB97M-V": 265.4, "PBE0-D3(BJ)": 264.0, "r²SCAN-D4": 267.9, "ωB97M(2)": 262.5, "CCSD(T)": 268.6}, {"member": "Ga(OMe)3", "note": "The dimer is bridged by 2 OMe.", "ωB97M-V": 206.2, "PBE0-D3(BJ)": 197.9, "r²SCAN-D4": 204.1, "ωB97M(2)": 204.0, "CCSD(T)": 210.4}, {"member": "In(OMe)3", "note": "The dimer is bridged by 2 OMe.", "ωB97M-V": 230.1, "PBE0-D3(BJ)": 216.4, "r²SCAN-D4": 222.0, "ωB97M(2)": 228.4, "CCSD(T)": 232.5}, {"member": "Sb(OMe)3", "note": "The dimer is bridged by 2 OMe.", "ωB97M-V": 64.4, "PBE0-D3(BJ)": 58.3, "r²SCAN-D4": 60.2, "ωB97M(2)": 60.6, "CCSD(T)": 63.1}, {"member": "Bi(OMe)3", "note": "The dimer is bridged by 2 OMe.", "ωB97M-V": 85.5, "PBE0-D3(BJ)": 79.4, "r²SCAN-D4": 81.9, "ωB97M(2)": 83.7, "CCSD(T)": 84.8}], "agreement": {"margin": 4.0, "all methods": {"on_each_member's_sign": {"agree": 10, "disagree": 0}, "on_each_pair's_order": {"agree": 41, "disagree": 2, "too_close_to_tell": 2}}, "PBE0-D3(BJ) against ωB97M-V": {"on_each_member's_sign": {"agree": 10, "disagree": 0}, "on_each_pair's_order": {"agree": 43, "disagree": 0, "too_close_to_tell": 2}, "mean_difference": -6.84, "mean_absolute_difference_as_percent_of_the_mean_size": 3.7, "mean_absolute_difference_in_changes_between_members_as_percent_of_their_mean_size": 3.8}, "r²SCAN-D4 against ωB97M-V": {"on_each_member's_sign": {"agree": 10, "disagree": 0}, "on_each_pair's_order": {"agree": 43, "disagree": 0, "too_close_to_tell": 2}, "mean_difference": -3.89, "mean_absolute_difference_as_percent_of_the_mean_size": 2.6, "mean_absolute_difference_in_changes_between_members_as_percent_of_their_mean_size": 5.4}, "ωB97M(2) against ωB97M-V": {"on_each_member's_sign": {"agree": 10, "disagree": 0}, "on_each_pair's_order": {"agree": 42, "disagree": 0, "too_close_to_tell": 3}, "mean_difference": 1.2, "mean_absolute_difference_as_percent_of_the_mean_size": 2.2, "mean_absolute_difference_in_changes_between_members_as_percent_of_their_mean_size": 5.3}, "CCSD(T) against ωB97M-V": {"on_each_member's_sign": {"agree": 10, "disagree": 0}, "on_each_pair's_order": {"agree": 41, "disagree": 1, "too_close_to_tell": 3}, "mean_difference": 6.81, "mean_absolute_difference_as_percent_of_the_mean_size": 3.9, "mean_absolute_difference_in_changes_between_members_as_percent_of_their_mean_size": 9.0}}}]}